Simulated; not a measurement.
{"material": "P6₃/mcm Zr₅Al₃C(10-10) on R-3m As(0001)", "family": "joints between two conductors", "design": {"substrate": "As", "film": "Zr5Al3C", "fit": 1}, "method": "One abrupt interface between two stoichiometric slabs in vacuum, at 0 K, with the film strained to the substrate. Each crystal was relaxed beforehand in r²SCAN+rVV10 in VASP. The learned potential PET-MAD ranked its faces and endings, and with D3 chose the arrangement, and but for a ferromagnet set the film's thinning and inner displacements and each slab's far face, which DFT holds as they are. r²SCAN+rVV10 in our DFT code (PAW, 480 eV, dipole correction) relaxed up to 6 Å on each side of the interface, and the same atoms of each slab alone, for up to three pairs of endings. The values are those of the pair with the highest work of separation less what its two cuts cost in the potential.", "check_against_measurements": {"summary": "The works were compared with published values for 30 pairs. The 6 pairs of solid elements, whose values rest on estimated surface energies, were 0.27 J/m² off (root mean square), but the 24 of a metal on a carbide, nitride or boride, mostly measured as liquid drops and then raised by 28% (the median by which the solid metals' calculated surface energies exceed their liquids' measured surface tensions), were 1.3 J/m² too high on average, and their differences hardly beat predicting none (1.15 against 1.26 J/m²). The work functions of 41 faces, nearly all of elements, were 0.31 eV off, and 0.11 eV too low on average. Works between other compounds, and the distance, are unchecked. About a fifth of the library was added after this comparison: most of its magnets, ordered alloys and semimetals, every crystal of over 24 atoms, and those with Pr, Nd or a noble gas.", "properties": {"work of separation": {"bar": "missed, with an error in a change of 1.18 J/m², against a bar of 0.45 and 1.44 for predicting no change", "least_change_taken_as_resolved": "1.45 J/m²"}, "contact potential": {"bar": "missed, with an error in a change of 0.41 eV, against a bar of 0.30 and 0.82 for predicting no change", "least_change_taken_as_resolved": "0.45 eV"}}}, "warnings": ["Nothing tests whether the two crystals would react, or whether this interface could be grown. Other faces, endings or oxygen contents can give very different values."], "caution": "Some of these results are doubtful; see the notes after them.", "substrate": {"formula": "As", "space_group": "R-3m", "lattice_lengths_A": [3.765, 3.765, 10.711], "face": "(0001)", "cells_in_the_ending": 1, "outer_planes_before_relaxing": "As, As at 1.3 Å", "bare_work_function_eV": 4.42}, "film": {"formula": "Zr5Al3C", "space_group": "P6_3/mcm", "lattice_lengths_A": [8.297, 8.297, 5.617], "face": "(10-10)", "cells_in_the_ending": 1, "outer_planes_before_relaxing": "Al₂, Zr₂ at 0.5 Å, Zr₂ at 1.3 Å, Zr₂Al₂C₂ at 2.9 Å", "bare_work_function_eV": 4.58}, "fit": "3 cells of Zr₅Al₃C(10-10) on 11 of As(0001), with [1-213] along [41-50], in 135.1 Å² and 196 atoms; the film is strained by −0.5% and −2.9% in the plane and +1.3% along its normal", "values": {"work_of_separation_J_per_m2": 1.87, "shortest_distance_across_A": 2.4, "contact_potential_eV": 0.15}, "standard_errors": {}, "definitions": {"work_of_separation_J_per_m2": "The energy to part the interface into two relaxed slabs, with the film still strained.", "shortest_distance_across_A": "The shortest distance between an atom of the substrate and one of the film.", "contact_potential_eV": "The film's work function less the substrate's, on the bare faces that join."}, "search": ["the learned potential PET-MAD, with D3's dispersion, relaxed 32 placings, and has a work of separation of 2.19 J/m² for this one", "As ends, before relaxing and in one cell of its face, in As, As at 1.3 Å", "Zr₅Al₃C ends, before relaxing and in one cell of its face, in Al₂, Zr₂ at 0.5 Å, Zr₂ at 1.3 Å, Zr₂Al₂C₂ at 2.9 Å"], "other_endings": [], "bonding": "shortest distance across 2.40 Å (Al–As, the film's atom first); contacts within 1.17 times their covalent radii and 0.7 Å of both atoms' shortest: Al–As 9.6 per nm² at 2.40–2.77 Å, Zr–As 20.7 per nm² at 2.65–3.19 Å", "structure": {"cell_A": [[-1.883, 9.783, 0.0], [-13.179, -3.261, 0.0], [0.0, 0.0, 40.32]], "symbols": "As As As As As As As As As As As As As As As As As As As As As As As As As As As As As As As As As As As As As As As As As As As As As As As As As As As As As As As As As As As As As As As As As As As As As As As As As As As As As As As As As As As As As As As As Al Al Zr Zr Zr Zr Zr Zr Al Al C C Zr Zr Zr Zr Al Al Al Al Zr Zr Zr Zr Zr Zr Al Al C C Zr Zr Zr Zr Al Al Al Al Zr Zr Zr Zr Zr Zr Al Al C C Zr Zr Zr Zr Al Al Al Al Zr Zr Zr Zr Zr Zr Al Al C C Zr Zr Zr Zr Al Al Al Al Zr Zr Zr Zr Zr Zr Al Al C C Zr Zr Zr Zr Al Al Al Al Zr Zr Zr Zr Zr Zr Al Al C C Zr Zr Zr Zr Al Al", "substrate_atoms": 88, "positions_from_the_learned_potential_A": [[-7.53, 0.0, 6.51], [-9.41, 1.09, 7.8], [-11.3, 2.17, 10.1], [-7.53, 0.0, 11.38], [-9.41, 1.09, 13.67], [-11.32, 2.18, 14.95], [-7.64, -0.38, 17.79], [-9.75, 1.42, 19.93], [-9.41, 3.26, 6.51], [-11.29, 4.35, 7.8], [-13.18, 5.44, 10.1], [-9.41, 3.26, 11.38], [-11.3, 4.35, 13.67], [-13.17, 5.45, 14.97], [-9.34, 1.39, 17.56], [-11.32, 4.23, 18.48], [-3.76, 0.0, 6.51], [-5.64, 1.09, 7.8], [-7.53, 2.17, 10.1], [-3.77, 0.0, 11.38], [-5.65, 1.09, 13.67], [-7.5, 2.19, 14.95], [-3.8, 0.6, 18.54], [-6.2, 1.37, 18.65], [-5.64, 3.26, 6.51], [-7.53, 4.35, 7.8], [-9.41, 5.44, 10.1], [-5.65, 3.26, 11.38], [-7.53, 4.35, 13.67], [-9.39, 5.42, 14.96], [-5.89, 3.55, 17.52], [-8.17, 4.02, 18.37], [-7.53, 6.52, 6.51], [-9.41, 7.61, 7.8], [-9.41, -1.09, 10.1], [-7.53, 6.52, 11.38], [-9.41, 7.61, 13.67], [-9.41, -1.11, 14.94], [-7.48, 6.46, 18.31], [-9.6, 6.59, 19.55], [-13.17, -3.26, 6.51], [-1.88, 1.09, 7.8], [-3.76, 2.17, 10.1], [-0.0, 0.0, 11.38], [-1.88, 1.09, 13.67], [-3.77, 2.17, 14.97], [-14.21, 6.31, 18.63], [-0.57, 1.48, 19.77], [-1.88, 3.26, 6.51], [-3.76, 4.35, 7.8], [-5.65, 5.44, 10.1], [-1.88, 3.26, 11.38], [-3.77, 4.35, 13.67], [-5.64, 5.46, 14.97], [-1.76, 2.93, 18.18], [-5.08, 3.85, 19.8], [-3.76, 6.52, 6.51], [-5.64, 7.61, 7.8], [-5.65, -1.09, 10.1], [-3.77, 6.52, 11.38], [-5.65, 7.61, 13.67], [-5.65, -1.09, 14.98], [-3.63, 8.0, 18.78], [-6.71, 8.59, 19.74], [-11.29, 6.52, 6.51], [-11.29, -2.17, 7.8], [-13.18, -1.09, 10.1], [-11.3, 6.52, 11.38], [-11.3, -2.17, 13.67], [-13.21, -1.11, 14.98], [-10.92, 6.45, 17.42], [-10.54, -1.78, 18.54], [-11.29, 0.0, 6.51], [-13.17, 1.09, 7.8], [-1.88, 5.44, 10.1], [-11.3, 0.0, 11.38], [-13.18, 1.09, 13.67], [-1.89, 5.42, 14.97], [-11.3, -0.02, 16.96], [-12.93, 1.07, 18.5], [-13.17, 3.26, 6.51], [-1.88, 7.61, 7.8], [-3.76, 8.7, 10.1], [-13.18, 3.26, 11.38], [-1.88, 7.61, 13.67], [-3.77, 8.7, 14.96], [-13.47, 3.36, 17.73], [-1.9, 6.46, 19.62], [-10.75, 5.57, 33.81], [-9.52, 1.54, 33.81], [-6.03, 6.27, 33.43], [-8.56, 7.35, 33.25], [-8.5, 3.87, 32.48], [-11.75, 3.23, 32.48], [-10.64, 5.81, 30.9], [-9.61, 1.29, 30.9], [-12.74, 1.05, 30.93], [-7.51, 6.05, 30.94], [-7.62, 2.47, 30.88], [-10.13, 3.55, 30.88], [-11.76, 3.23, 29.26], [-8.5, 3.88, 29.27], [-9.19, -1.33, 28.45], [-11.69, -0.25, 28.54], [-9.53, 1.52, 28.02], [-10.73, 5.6, 28.01], [-12.29, 1.79, 26.55], [-7.96, 5.31, 26.55], [-7.62, 2.46, 26.11], [-10.13, 3.56, 26.02], [-10.05, 0.1, 25.33], [-10.21, 7.01, 25.32], [-12.2, 1.99, 23.68], [-8.04, 5.12, 23.63], [-11.17, 4.79, 23.51], [-9.12, 2.37, 23.5], [-9.21, -1.35, 23.77], [-11.69, -0.26, 23.79], [-10.21, 7.08, 22.14], [-10.07, 0.04, 22.16], [-7.51, 2.58, 20.98], [-10.04, 3.93, 20.92], [-7.39, 5.39, 20.59], [-12.15, 1.79, 20.82], [-0.71, 1.22, 33.81], [-1.36, 6.97, 33.81], [-9.17, -1.34, 33.43], [-11.7, -0.25, 33.25], [-13.52, 6.05, 32.48], [-3.6, 8.66, 32.48], [-0.6, 1.46, 30.9], [-1.46, 6.73, 30.9], [-4.58, 6.48, 30.93], [-10.65, -1.56, 30.94], [-12.64, 4.64, 30.88], [-1.97, 8.99, 30.88], [-3.6, 8.66, 29.26], [-13.52, 6.05, 29.27], [-1.03, 4.1, 28.45], [-3.54, 5.18, 28.54], [-1.37, 6.95, 28.02], [-0.69, 1.25, 28.01], [-4.14, 7.22, 26.55], [-11.09, -2.29, 26.55], [-12.64, 4.64, 26.11], [-1.97, 8.99, 26.02], [-1.88, 5.51, 25.35], [-13.33, -0.6, 25.35], [-4.03, 7.43, 23.68], [-11.2, -2.52, 23.69], [-1.13, 0.47, 23.6], [-14.07, 4.43, 23.58], [-1.0, 4.09, 23.77], [-3.5, 5.17, 23.78], [-13.28, -0.57, 22.17], [-1.88, 5.48, 22.17], [-12.79, 4.64, 20.87], [-2.11, 8.85, 21.17], [-11.16, -2.27, 20.89], [-4.49, 7.07, 20.83], [-5.73, 3.4, 33.81], [-4.5, -0.63, 33.81], [-1.01, 4.1, 33.43], [-3.54, 5.18, 33.25], [-3.48, 1.7, 32.48], [-6.73, 1.05, 32.48], [-5.62, 3.63, 30.9], [-4.59, -0.88, 30.9], [-7.72, -1.12, 30.93], [-2.49, 3.88, 30.94], [-2.6, 0.29, 30.88], [-5.11, 1.38, 30.88], [-6.74, 1.06, 29.26], [-3.48, 1.7, 29.27], [-6.05, 6.27, 28.45], [-8.56, 7.35, 28.54], [-4.51, -0.66, 28.02], [-5.71, 3.42, 28.01], [-7.27, -0.39, 26.55], [-2.94, 3.14, 26.55], [-2.6, 0.29, 26.11], [-5.11, 1.38, 26.02], [-6.94, 7.7, 25.35], [-5.16, 4.84, 25.36], [-7.23, -0.16, 23.63], [-2.98, 2.91, 23.64], [-6.17, 2.63, 23.61], [-4.07, 0.11, 23.64], [-6.04, 6.27, 23.81], [-8.59, 7.36, 23.74], [-5.13, 4.83, 22.26], [-6.94, 7.71, 22.24], [-2.65, 0.17, 21.06], [-5.08, 1.34, 21.19], [-2.75, 3.15, 20.58], [-7.46, -0.44, 20.54]], "relaxed_positions_A": [[-7.53, 0.0, 6.51], [-9.41, 1.09, 7.8], [-11.3, 2.17, 10.1], [-7.53, 0.0, 11.38], [-9.41, 1.09, 13.67], [-11.31, 2.18, 14.96], [-7.65, -0.36, 17.76], [-9.72, 1.44, 19.96], [-9.41, 3.26, 6.51], [-11.29, 4.35, 7.8], [-13.18, 5.44, 10.1], [-9.41, 3.26, 11.38], [-11.3, 4.35, 13.67], [-13.17, 5.45, 14.97], [-9.35, 1.42, 17.58], [-11.39, 4.22, 18.46], [-3.76, 0.0, 6.51], [-5.64, 1.09, 7.8], [-7.53, 2.17, 10.1], [-3.77, 0.0, 11.38], [-5.65, 1.09, 13.67], [-7.51, 2.18, 14.96], [-3.84, 0.55, 18.53], [-6.17, 1.42, 18.58], [-5.64, 3.26, 6.51], [-7.53, 4.35, 7.8], [-9.41, 5.44, 10.1], [-5.65, 3.26, 11.38], [-7.53, 4.35, 13.67], [-9.4, 5.43, 14.97], [-5.78, 3.6, 17.52], [-8.07, 4.02, 18.38], [-7.53, 6.52, 6.51], [-9.41, 7.61, 7.8], [-9.41, -1.09, 10.1], [-7.53, 6.52, 11.38], [-9.41, 7.61, 13.67], [-9.41, -1.1, 14.95], [-7.52, 6.46, 18.21], [-9.6, 6.55, 19.57], [-13.17, -3.26, 6.51], [-1.88, 1.09, 7.8], [-3.76, 2.17, 10.1], [0.0, 0.0, 11.38], [-1.88, 1.09, 13.67], [-3.77, 2.17, 14.97], [-14.13, 6.3, 18.71], [-0.61, 1.47, 19.82], [-1.88, 3.26, 6.51], [-3.76, 4.35, 7.8], [-5.65, 5.44, 10.1], [-1.88, 3.26, 11.38], [-3.77, 4.35, 13.67], [-5.65, 5.46, 14.96], [-1.71, 2.88, 18.16], [-4.99, 3.89, 19.85], [-3.76, 6.52, 6.51], [-5.64, 7.61, 7.8], [-5.65, -1.09, 10.1], [-3.77, 6.52, 11.38], [-5.65, 7.61, 13.67], [-5.65, -1.09, 14.99], [-3.6, 8.01, 18.81], [-6.77, 8.57, 19.76], [-11.29, 6.52, 6.51], [-11.29, -2.17, 7.8], [-13.18, -1.09, 10.1], [-11.3, 6.52, 11.38], [-11.3, -2.17, 13.67], [-13.19, -1.1, 14.97], [-10.98, 6.42, 17.43], [-10.5, -1.72, 18.55], [-11.29, 0.0, 6.51], [-13.17, 1.09, 7.8], [-1.88, 5.44, 10.1], [-11.3, 0.0, 11.38], [-13.18, 1.09, 13.67], [-1.9, 5.43, 14.97], [-11.3, -0.02, 16.95], [-12.93, 1.06, 18.45], [-13.17, 3.26, 6.51], [-1.88, 7.61, 7.8], [-3.76, 8.7, 10.1], [-13.18, 3.26, 11.38], [-1.88, 7.61, 13.67], [-3.77, 8.7, 14.96], [-13.5, 3.3, 17.64], [-1.86, 6.46, 19.66], [-10.76, 5.57, 33.86], [-9.53, 1.54, 33.87], [-6.04, 6.28, 33.48], [-8.57, 7.36, 33.3], [-8.5, 3.88, 32.53], [-11.76, 3.23, 32.53], [-10.64, 5.81, 30.96], [-9.62, 1.3, 30.96], [-12.75, 1.05, 30.98], [-7.52, 6.06, 30.99], [-7.62, 2.47, 30.93], [-10.13, 3.56, 30.93], [-11.76, 3.24, 29.32], [-8.5, 3.88, 29.32], [-9.2, -1.33, 28.51], [-11.7, -0.25, 28.6], [-9.53, 1.52, 28.07], [-10.74, 5.6, 28.07], [-12.3, 1.79, 26.61], [-7.96, 5.32, 26.61], [-7.62, 2.47, 26.16], [-10.14, 3.56, 26.07], [-10.06, 0.1, 25.38], [-10.21, 7.03, 25.38], [-12.21, 2.0, 23.71], [-8.05, 5.13, 23.7], [-11.14, 4.77, 23.54], [-9.12, 2.38, 23.52], [-9.2, -1.34, 23.8], [-11.69, -0.25, 23.81], [-10.22, 7.08, 22.18], [-10.06, 0.05, 22.21], [-7.5, 2.62, 20.99], [-10.02, 3.95, 20.91], [-7.35, 5.48, 20.54], [-12.14, 1.78, 20.8], [-0.72, 1.23, 33.86], [-1.37, 6.98, 33.87], [-9.17, -1.33, 33.48], [-11.71, -0.25, 33.3], [-13.53, 6.05, 32.53], [-3.6, 8.67, 32.53], [-0.6, 1.46, 30.96], [-1.46, 6.74, 30.96], [-4.59, 6.49, 30.98], [-10.66, -1.55, 30.99], [-12.64, 4.64, 30.93], [-1.98, 8.99, 30.93], [-3.6, 8.67, 29.32], [-13.52, 6.06, 29.32], [-1.04, 4.11, 28.51], [-3.54, 5.19, 28.6], [-1.37, 6.96, 28.07], [-0.69, 1.25, 28.07], [-4.14, 7.23, 26.61], [-11.1, -2.29, 26.61], [-12.64, 4.64, 26.16], [-1.98, 9.0, 26.07], [-1.9, 5.51, 25.38], [-13.33, -0.59, 25.38], [-4.06, 7.43, 23.72], [-11.19, -2.52, 23.73], [-1.15, 0.47, 23.63], [-14.09, 4.43, 23.63], [-1.0, 4.11, 23.77], [-3.52, 5.16, 23.78], [-13.27, -0.56, 22.2], [-1.9, 5.48, 22.19], [-12.74, 4.66, 20.97], [-2.12, 8.82, 21.21], [-11.17, -2.22, 20.92], [-4.57, 7.02, 20.77], [-5.74, 3.4, 33.86], [-4.51, -0.63, 33.87], [-1.02, 4.1, 33.48], [-3.55, 5.19, 33.3], [-3.48, 1.7, 32.53], [-6.74, 1.06, 32.53], [-5.62, 3.64, 30.96], [-4.6, -0.87, 30.96], [-7.72, -1.12, 30.98], [-2.5, 3.89, 30.99], [-2.6, 0.3, 30.93], [-5.11, 1.38, 30.93], [-6.74, 1.06, 29.32], [-3.48, 1.71, 29.32], [-6.06, 6.28, 28.51], [-8.56, 7.36, 28.6], [-4.51, -0.65, 28.07], [-5.71, 3.43, 28.07], [-7.28, -0.38, 26.61], [-2.94, 3.15, 26.61], [-2.6, 0.29, 26.16], [-5.12, 1.39, 26.07], [-6.95, 7.7, 25.39], [-5.17, 4.85, 25.41], [-7.23, -0.15, 23.7], [-2.98, 2.92, 23.7], [-6.16, 2.6, 23.62], [-4.12, 0.16, 23.66], [-6.06, 6.28, 23.83], [-8.6, 7.35, 23.76], [-5.19, 4.85, 22.31], [-6.96, 7.71, 22.29], [-2.69, 0.14, 21.1], [-5.07, 1.37, 21.14], [-2.68, 3.14, 20.58], [-7.44, -0.5, 20.52]], "largest_force_eV_per_A": 0.076}, "notes_on_the_results": {"known_limit": "The crystals have begun to react or mix, which the values include, where atoms have lost at least half of their shortest bonds to their own crystal and are bonded to the other: 1 As of As (from As to Al).", "warnings": ["The interface has rearranged, moving an atom of As in As by 2.2 Å. The work includes that, and another search could end elsewhere."]}, "run_times": ["structure search with the learned potential PET-MAD and D3 (196 atoms): 522 s on 16 vCPUs (AMD EPYC).", "r²SCAN+rVV10 relaxation of a slab in our DFT code, 3 runs (88 to 196 atoms): 50 to 547 s each on 16 vCPUs (AMD EPYC).", "r²SCAN+rVV10 single point of a slab in our DFT code (196 atoms): 364 s on 60 vCPUs (AMD EPYC).", "r²SCAN+rVV10 single point of a slab in our DFT code, 2 runs (88 to 108 atoms): 143 to 151 s each on 16 vCPUs (AMD EPYC, Intel Xeon)."]}